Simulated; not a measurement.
{"formula": "Ca2Pt4SnSi3", "space_group": "P-4m2", "property": "optical response and colour of a metal", "method": {"name": "r²SCAN", "program": "dft", "known_error": "In our tests on 21 metals, its reflectance near 633 nm missed the measured one by 4 percentage points in the median, but by 19 to 28 in copper, TiN and AuAl₂, and in an earlier test by 38 in VN."}, "notes": ["The spectrum is that of independent particles, without local fields or spin–orbit coupling. The free electrons' damping isn't calculated, but taken as 0.1 eV. The transitions between bands are smeared by 0.1 eV, and their lifetimes, which would smooth peaks and dips, are left out.", "A reflectance is a flat surface's at normal incidence, and the colour is that of its mirror reflection in daylight. They and ε are means over polarisations. The film is free-standing and has that mean ε, and the sunlight is AM1.5G. The sphere is far smaller than the wavelength, and a value for a range is a mean over photon energy.", "The lowest plasmon is taken as the first energy at which ε₁ rises through zero with an ε₂ under 2, or under 5 if that zero is sharp. The strongest peak of energy loss can lie far higher. Over 8 eV ε₁ often grazes zero, so the plasmon can be many eV wide, and another zero could have counted. Its energy hasn't been tested against measurement."], "values": {"unscreened_plasma_energy_of_free_electrons_eV": 4.76, "least_unscreened_plasma_energy_over_polarisations_eV": 2.25, "polarisation_of_plasmon_and_onset": "across c", "lowest_plasmon_eV": 16.47, "interband_onset_eV": null, "reflectance_percent": {"450 nm": 48, "550 nm": 61, "633 nm": 65, "650 nm": 64}, "permittivity_at_633_nm": {"ε1": -10, "ε2": 16}, "interband_ε2": {"0.5 eV": 62, "0.75 eV": 47, "1 eV": 42, "1.25 eV": 30, "1.5 eV": 21, "2 eV": 15, "3 eV": 6.4, "5 eV": 6.6}, "plasmonic_quality_−ε1/ε2_at_633_nm": 0.64, "colour_CIELAB": {"L*": 83, "a*": -1, "b*": 12, "C*": 12}, "sunlight_absorbed_by_an_opaque_piece_percent": 35, "daylight_through_a_10_nm_film_percent": 35, "width_of_hyperbolic_range_eV": 0.0, "absorption_of_a_small_sphere_in_water_um2_per_um3": {"400 to 700 nm": 29, "700 to 1350 nm": 5.3}, "mean_interband_ε2_from_800_to_2500_nm": 39}, "structure": {"cell": {"a": 4.24, "c": 10.282}, "sites": [["Ca", "2g", 0, 0.5, 0.242], ["Pt", "1a", 0, 0, 0], ["Pt", "1b", 0.5, 0.5, 0], ["Pt", "2g", 0, 0.5, 0.6473], ["Sn", "1c", 0.5, 0.5, 0.5], ["Si", "1d", 0, 0, 0.5], ["Si", "2g", 0, 0.5, 0.8772]], "relaxed_in": "r²SCAN", "starting_structure": "a calculated one from the Alexandria database"}, "ground_state": {"method": "r²SCAN", "program": "dft", "energy_above_hull_meV_per_atom": 45, "magnetic_order": "none"}, "notes_on_the_results": {"notes": ["The free electrons' plasma energy is 4.76 eV (5.6 across c and 2.3 along c). The plasmon is given for light polarised across c, where the crystal conducts best. That polarisation's ε₁ first rises through zero at 3.37 eV, but with an ε₂ of 6.2 that is too damped to count as a plasmon. The lowest zero that is sharp, or has little loss, is the plasmon at 16.47 eV. By axis, the lowest plasmons are: none under 8 eV (a zero at 3.37 eV is too damped) across c and 3.19 eV (a zero at 0.15 eV is too damped) along c.", "Up to 8 eV, the mean ε₂ of the transitions between bands has a local peak of 7.6 at 5.6 eV. For light polarised across c, the ε₂ of the transitions between bands is already over 1 at 0.3 eV, the lowest energy that is looked at, so no onset is given. A clear window, in which it stays under 1 just above the plasmon, is looked for only where the plasmon lies under 5 eV.", "At 633 nm, depending on the polarisation, it reflects 62% across c and 72% along c, a contrast of 9 points by the unrounded values.", "Between 0.5 and 5 eV, a small sphere of it in water absorbs with its most prominent peak at 3.04 eV, where its cross-section for each volume is 49 μm² per μm³ and ε is −1.7 + 4.2i for the polarisation that absorbs most. The sphere's plasmon needs ε₁ near −3.5 and a small ε₂.", "From 5.62 eV to 6.60 eV, ε₁ is negative for one polarisation and positive for another, and that is the widest of several such stretches. But to count as hyperbolic it has to be larger in size than ε₂ in both, and no such range is 0.05 eV wide. Within that stretch it comes nearest at 5.80 eV, where ε is 1.5 + 6.6i across c and −1.6 + 7.5i along c."]}, "run_times": {"this_property": ["r²SCAN single point with independent-particle optics (10 atoms, 300 k-points, 75-point k-mesh for the optics, 148 bands, k·p interpolation between the k-points): 89 s on 4 vCPUs (AMD EPYC)."]}}